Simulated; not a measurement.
{"series": "Core levels after a step on bare Ir(111): first TiL₄ dissociates at its bond to L; and in this step the fragment gives L to the face", "what_changes": "the ligand L", "about": "These values are gathered from the members' own records, and the series may have further members that aren't given here. A pair of members is compared in the methods that have both. The methods disagree on it if two put it in opposite orders, each by more than any stated margin, and it's otherwise too close to tell if one is within that margin. Signs are counted likewise. A percentage is null where the mean size is within the margin. Agreement between methods doesn't show that they're right.", "quantities": [{"quantity": "Ti 2p3/2 binding energy from the Fermi level, in eV", "methods_and_checks": ["Plane-wave PAW DFT in VASP 6.6.1, as the difference of total energies with and without a core hole, corrected on a surface for the hole's periodic images. Each functional takes the same structure, which r²SCAN+rVV10 in our DFT code relaxed, mostly from a learned potential's proposal. Each element's binding energies are tied to one measured line, so the functionals' agreement on their size shows little, and it's their changes between members that test them. The runs have a frozen core, and on our test molecules r²SCAN's 2p shifts of Al, Si, P and S were on average 6 to 7% larger than all-electron PySCF's, by up to 0.6 eV, and some metals' were off by as large a share or more. A small shift whose initial- and final-state parts nearly cancel can be off by a larger one. A member with unlike atoms of an element gives the sort that its note names. Unless the quantity names an element, that atom can be of another element from one member to the next, as the one that binds comes first. Outside metals each face has its own zero, its vacuum level, so a change of binding energy between faces includes that of their potentials, and spectra wouldn't show it as it stands. Members can differ in their site and coverage, and their own records have the known errors."], "members": [{"member": "Cl", "note": "2p3/2 of Ti in Cl2Ti, bonded to 2 Cl, and to 4 Ir of the surface; its own record has a doubt; its sort is unchecked against measurements. The runs have no spin, and for such a Ti cases with and without spin compare poorly.", "RPBE": 454.68, "PBEsol": 454.66}, {"member": "NMe₂", "note": "2p3/2 of Ti in C4H12N2Ti, bonded to 2 N, and to 3 Ir of the surface; its own record has a doubt; its sort is unchecked against measurements. The runs have no spin, and for such a Ti cases with and without spin compare poorly.", "RPBE": 454.54, "PBEsol": 454.51}]}, {"quantity": "shift from the substrate's own line, of a surface atom that the species has changed, in eV", "methods_and_checks": ["Plane-wave PAW DFT in VASP 6.6.1, as the difference of total energies with and without a core hole, corrected on a surface for the hole's periodic images. Each functional takes the same structure, which r²SCAN+rVV10 in our DFT code relaxed, mostly from a learned potential's proposal. Each element's binding energies are tied to one measured line, so the functionals' agreement on their size shows little, and it's their changes between members that test them. The runs have a frozen core, and on our test molecules r²SCAN's 2p shifts of Al, Si, P and S were on average 6 to 7% larger than all-electron PySCF's, by up to 0.6 eV, and some metals' were off by as large a share or more. A small shift whose initial- and final-state parts nearly cancel can be off by a larger one. A member with unlike atoms of an element gives the sort that its note names. Unless the quantity names an element, that atom can be of another element from one member to the next, as the one that binds comes first. Outside metals each face has its own zero, its vacuum level, so a change of binding energy between faces includes that of their potentials, and spectra wouldn't show it as it stands. Members can differ in their site and coverage, and their own records have the known errors."], "members": [{"member": "Cl", "note": "4f7/2 of surface Ir bonded to 9 Ir, and to Ti of the species; its sort is unchecked against measurements", "r²SCAN": -0.32, "RPBE": -0.32, "PBEsol": -0.32}, {"member": "NMe₂", "note": "4f7/2 of surface Ir bonded to 9 Ir, and to N of the species; its own record has a doubt; its sort is unchecked against measurements", "r²SCAN": -0.1, "RPBE": -0.11, "PBEsol": -0.1}], "agreement": {"margin": 0.1, "all methods": {"on_each_member's_sign": {"agree": 1, "disagree": 0, "too_close_to_tell": 1}, "on_each_pair's_order": {"agree": 1, "disagree": 0}}, "RPBE against r²SCAN": {"on_each_member's_sign": {"agree": 1, "disagree": 0, "too_close_to_tell": 1}, "on_each_pair's_order": {"agree": 1, "disagree": 0}, "mean_difference": -0.005, "mean_absolute_difference_as_percent_of_the_mean_size": 2.4, "mean_absolute_difference_in_changes_between_members_as_percent_of_their_mean_size": 4.5}, "PBEsol against r²SCAN": {"on_each_member's_sign": {"agree": 1, "disagree": 0, "too_close_to_tell": 1}, "on_each_pair's_order": {"agree": 1, "disagree": 0}, "mean_difference": 0.0, "mean_absolute_difference_as_percent_of_the_mean_size": 0.0, "mean_absolute_difference_in_changes_between_members_as_percent_of_their_mean_size": 0.0}}}]}